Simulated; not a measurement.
{"material": "Pt₂Si on AlGaN₂(000-1)", "family": "contacts to nitride semiconductors", "design": {"semiconductor": "AlGaN2", "face": "(000-1)", "contact": "Pt2Si"}, "name": "Pt₂Si on AlGaN₂(000-1)", "semiconductor": "AlGaN2", "semiconductor_face": "(000-1)", "contact": "Pt2Si", "contact_structure": "ThH₂ type", "contact_space_group": "I4/mmm", "spin": "none, so any magnetic order is left out", "terminating_element": null, "segregated_element": null, "method": "Periodic cells of alternating semiconductor and contact, each with two interfaces and its own orientation of the contact, which takes the strain. The learned potential PET-MAD chose each cell's endings and arrangement. Our DFT code then relaxed all but the semiconductor's middle in r²SCAN (PAW, 480 eV). A barrier joins r²SCAN's Fermi level to the bulk's HSE06 band edges through the electrostatic potential in that middle, with spin–orbit coupling in the valence edge. It is the named face's, and the interface energy is the mean of that face's and the opposite one's. The interface energy is against the bulk semiconductor and the strained contact, whose strain energy is the learned potential's, at the chemical potentials given, which are in the middle of any range that is left free, and against the pure element for any added atoms. That with no reservoir has each cell at the potentials that favour it least, of those that the two crystals allow with the difference between the two mixed elements held as given. A relaxation has settled once its forces are under 0.12 eV/Å and the next step promises under 0.03 eV, or once they are under 0.35 eV/Å and two steps have gained under 0.03 eV.", "check_against_measurements": {"summary": "This method failed its comparison with measurements on such contacts. Against published electron barriers of 13 contacts on GaN and AlN, it was 1.16 eV off (root mean square), though studies of n-type and p-type layers differ by more than that among themselves. Within one study, the difference between two contacts was 1.00 eV off, which is worse than the 0.42 eV of predicting none. AlGaN₂, BN, most compounds and interface energies are unchecked. That comparison came before the search was made to favour stoichiometric faces, and a rerun of most of its cases was still worse than predicting none. The calculated gaps of GaN and AlN are 3.15 and 5.61 eV, against a measured 3.43 (Liu et al., MRS Proceedings) and 6.02 (Physical Review B 82, 075208, 2010). So these values are this method's, and aren't known to be a real contact's.", "properties": {}}, "notes": ["across this face the ordered alloy is a stack of pure planes, and each face is tried with only three of its four endings, so which parent compound's layer the contact meets, and a surplus of up to a plane, needn't be a preference", "on this polar face the barrier is rough, as the potential's slope in the semiconductor's middle is followed in a straight line to the face", "every interface is clean and at 0 K; the search lets the outer 3 to 4 Å of each crystal mix, which for a reactive metal can take up most or all of the contact, as that may be only 11 Å thick", "the search is short and can miss the lowest arrangement, and the barriers have no image lowering or band bending", "the k-mesh is shifted to leave out the zone's centre, so states at a band's very edge aren't sampled; a negative barrier means that the Fermi level lies in the band, and its size is rough", "VASP supplied the band edges' small steps from the k-mesh to the true extrema, and the spin–orbit shift", "the two mixed elements' chemical potentials differ as the energies of formation of AlN and GaN do, or as nearly as the contact allows", "in choosing the cells, any more or less N than a stoichiometric face has was priced at whichever end of the semiconductor's range of chemical potentials favours it least", "AlGaN₂ is an ordered crystal, which stands for the alloy with equal parts", "the search could add or remove outer atoms, so the element that meets the contact needn't be the one that usually ends this face"], "caution": "Some of these results are doubtful; see the notes after them.", "electron_barrier_eV": 1.83, "hole_barrier_eV": 2.35, "hse06_band_gap_eV": 4.18, "interface_energy_J_per_m2": 1.86, "interface_energy_with_no_reservoir_J_per_m2": 2.22, "values_are": "means over the cells", "cells_without_a_result": 0, "barrier_standard_error_eV": 0.14, "barrier_standard_error_is": "from the 0.27 eV by which such a contact's cells usually scatter", "chemical_potentials_against_the_elements_eV": {"Al": -2.6, "Ga": -0.65, "N": -0.65, "Pt": -0.58, "Si": -1.16}, "cells": [{"contact_face": "(112)", "contact_strains_percent": [2.8, -2.3], "area_angstrom2": 68.5, "formula": "Al40Ga33N72Pt41Si21", "electron_barrier_eV": 1.65, "hole_barrier_eV": 2.54, "interface_energy_J_per_m2": 1.87, "rough_electron_barrier_at_the_opposite_face_eV": 1.89, "k_mesh": [6, 2, 1], "largest_force_eV_per_angstrom": 0.112, "relaxation_settled": true, "thickest_mixed_layer_angstrom": 0.2, "contact_atoms": 62, "contact_atoms_over_3.6_angstrom_from_the_semiconductors": 41, "structure_from_the_learned_potential": {"lattice_angstrom": [[4.718, 2.724, 0.0], [-6.291, 10.896, 0.0], [2.239, -3.664, 37.631]], "species": ["Si", "Pt", "Pt", "Pt", "Pt", "Si", "Si", "Pt", "Pt", "Si", "Si", "Si", "Pt", "Pt", "Pt", "Pt", "Pt", "Pt", "Pt", "Al", "Al", "Al", "Al", "Al", "Al", "Al", "Al", "N", "N", "N", "N", "N", "N", "N", "N", "Ga", "Ga", "Ga", "Ga", "Ga", "Ga", "Ga", "Ga", "N", "N", "N", "N", "N", "N", "N", "N", "Al", "Al", "Al", "Al", "Al", "Al", "Al", "Al", "N", "N", "N", "N", "N", "N", "N", "N", "Ga", "Ga", "Ga", "Ga", "Ga", "Ga", "Ga", "Ga", "N", "N", "N", "N", "N", "N", "N", "N", "Al", "Al", "Al", "Al", "Al", "Al", "Al", "Al", "N", "N", "N", "N", "N", "N", "N", "N", "Ga", "Ga", "Ga", "Ga", "Ga", "Ga", "Ga", "Ga", "N", "N", "N", "N", "N", "N", "N", "N", "Al", "Al", "Al", "Al", "Al", "Al", "Al", "Al", "N", "N", "N", "N", "N", "N", "N", "N", "Ga", "Ga", "Ga", "Ga", "Ga", "Ga", "Ga", "Ga", "N", "N", "N", "N", "N", "N", "N", "N", "Al", "Al", "Al", "Al", "Al", "Al", "Al", "Al", "N", "N", "N", "N", "N", "N", "N", "N", "Si", "Si", "Pt", "Si", "Pt", "Pt", "Pt", "Ga", "Pt", "Pt", "Pt", "Pt", "Si", "Si", "Si", "Pt", "Pt", "Si", "Si", "Si", "Pt", "Pt", "Pt", "Pt", "Pt", "Pt", "Si", "Si", "Si", "Pt", "Pt", "Pt", "Pt", "Pt", "Pt", "Si", "Si", "Si", "Pt", "Pt", "Pt", "Pt", "Pt", "Pt"], "cartesian_positions_angstrom": [[2.926, 3.094, -15.078], [-1.64, 2.87, -15.094], [2.767, 0.596, -15.164], [0.738, 4.259, -15.201], [-1.479, 7.933, -15.095], [0.804, 6.745, -14.92], [-1.344, 10.372, -15.024], [-3.834, 6.494, -15.093], [0.39, -0.772, -15.158], [-2.698, 7.236, -13.113], [1.619, -0.159, -13.154], [-0.33, 3.479, -13.13], [1.885, 2.223, -13.02], [-2.438, 4.785, -12.874], [-2.429, 9.72, -12.845], [-0.546, 1.025, -12.908], [-0.392, 6.645, -12.8], [-4.788, 8.363, -13.031], [1.6, 4.852, -12.539], [-3.111, 5.396, -10.487], [-4.72, 8.181, -10.543], [-3.099, 10.861, -10.529], [1.583, 2.769, -10.51], [-6.318, 10.958, -10.504], [3.08, 5.414, -10.45], [-1.551, 8.187, -10.539], [0.053, 5.447, -10.483], [0.024, 9.077, -9.98], [1.604, 0.904, -9.966], [3.14, 3.625, -9.827], [-3.134, 9.062, -9.902], [1.575, 6.36, -9.79], [-1.556, 6.365, -9.923], [-1.572, 11.842, -9.974], [-0.04, 3.608, -9.919], [0.006, 9.08, -7.964], [-4.708, 11.8, -7.959], [-3.14, 9.073, -7.934], [3.141, 3.626, -7.879], [-1.568, 6.359, -7.932], [-1.572, 11.814, -7.965], [-0.013, 3.622, -7.93], [1.57, 6.357, -7.858], [-0.013, 5.435, -7.265], [-3.137, 10.897, -7.302], [-1.56, 8.176, -7.291], [-4.725, 8.171, -7.308], [1.569, 8.191, -7.271], [1.56, 2.71, -7.278], [0.015, -0.004, -7.285], [3.148, 5.443, -7.244], [-0.002, 10.895, -5.394], [-3.141, 10.897, -5.391], [1.57, 8.182, -5.372], [-1.569, 8.174, -5.384], [3.149, 5.446, -5.357], [-0.005, 5.444, -5.368], [0.009, -0.005, -5.38], [1.571, 2.716, -5.375], [-1.57, 11.8, -4.818], [-4.713, 11.798, -4.812], [-0.003, 9.084, -4.812], [-3.147, 9.079, -4.825], [1.569, 6.359, -4.811], [-1.574, 6.36, -4.809], [3.148, 3.624, -4.814], [0.004, 3.629, -4.802], [-1.573, 11.804, -2.846], [-4.718, 11.804, -2.846], [0.0, 9.08, -2.846], [-3.145, 9.08, -2.846], [1.573, 6.356, -2.846], [-1.573, 6.356, -2.846], [3.145, 3.632, -2.846], [0.0, 3.632, -2.846], [0.0, 10.896, -2.178], [-3.145, 10.896, -2.178], [1.573, 8.172, -2.178], [-1.573, 8.172, -2.178], [3.145, 5.448, -2.178], [0.0, 5.448, -2.178], [0.0, 0.0, -2.178], [1.573, 2.724, -2.178], [0.0, 10.896, -0.286], [-3.145, 10.896, -0.286], [1.573, 8.172, -0.286], [-1.573, 8.172, -0.286], [3.145, 5.448, -0.286], [0.0, 5.448, -0.286], [0.0, 0.0, -0.286], [1.573, 2.724, -0.286], [-1.573, 11.804, 0.286], [-4.718, 11.804, 0.286], [0.0, 9.08, 0.286], [-3.145, 9.08, 0.286], [1.573, 6.356, 0.286], [-1.573, 6.356, 0.286], [3.145, 3.632, 0.286], [0.0, 3.632, 0.286], [-1.573, 11.804, 2.252], [-4.718, 11.804, 2.252], [0.0, 9.08, 2.252], [-3.145, 9.08, 2.252], [1.573, 6.356, 2.252], [-1.573, 6.356, 2.252], [3.145, 3.632, 2.252], [0.0, 3.632, 2.252], [0.0, 10.896, 2.919], [-3.145, 10.896, 2.919], [1.573, 8.172, 2.919], [-1.573, 8.172, 2.919], [3.145, 5.448, 2.919], [0.0, 5.448, 2.919], [0.0, 0.0, 2.919], [1.573, 2.724, 2.919], [0.002, 10.899, 4.806], [-3.141, 10.9, 4.806], [1.573, 8.165, 4.806], [-1.571, 8.167, 4.803], [3.144, 5.449, 4.816], [0.001, 5.446, 4.811], [0.001, 0.004, 4.811], [1.574, 2.729, 4.802], [-1.569, 11.807, 5.383], [-4.715, 11.816, 5.383], [0.001, 9.075, 5.374], [-3.138, 9.079, 5.378], [1.568, 6.353, 5.408], [-1.575, 6.347, 5.396], [3.139, 3.633, 5.398], [0.003, 3.631, 5.404], [-0.003, 9.072, 7.316], [1.582, 0.929, 7.334], [0.009, 3.629, 7.362], [-1.578, 6.34, 7.35], [-3.134, 9.083, 7.329], [-1.565, 11.809, 7.342], [3.139, 3.637, 7.354], [1.556, 6.356, 7.374], [-4.699, 8.152, 7.971], [0.012, 0.024, 7.979], [-3.153, 10.903, 7.993], [-1.57, 2.734, 8.017], [-1.562, 8.157, 8.014], [1.552, 8.186, 8.038], [-0.018, 5.432, 8.069], [1.573, 2.73, 8.094], [-4.698, 8.208, 9.846], [-0.004, 0.009, 9.852], [3.121, 5.433, 9.89], [-1.616, 8.137, 9.889], [-3.109, 10.875, 9.887], [1.54, 8.162, 9.92], [-0.022, 5.453, 9.966], [1.617, 2.728, 10.003], [-1.545, 11.814, 10.258], [-3.135, 9.066, 10.393], [1.551, 6.363, 10.389], [3.193, 3.649, 10.454], [-1.615, 6.346, 10.528], [-4.691, 11.787, 10.555], [-0.064, 9.088, 10.552], [-0.006, 3.617, 10.62], [-0.549, 9.459, 12.206], [-4.852, 11.246, 12.271], [-1.205, 11.791, 12.351], [-0.393, 3.401, 12.37], [1.963, 6.441, 12.44], [-3.02, 9.653, 12.538], [3.84, 3.769, 12.558], [-1.933, 6.136, 12.46], [-3.78, 6.859, 14.053], [-1.265, 7.951, 14.076], [0.621, 4.45, 14.214], [-3.699, 11.73, 14.36], [2.721, 3.245, 14.606], [0.924, 7.042, 14.461], [-1.463, 10.592, 14.442], [-6.046, 10.383, 14.648], [-1.638, 2.914, 14.67], [-0.365, 3.73, 16.488], [-2.538, 7.288, 16.284], [-4.634, 10.898, 16.508], [-2.619, 4.834, 16.483], [-4.791, 8.406, 16.385], [-0.627, 1.184, 16.619], [-0.295, 6.213, 16.382], [-2.44, 9.739, 16.449], [1.743, 2.47, 16.61], [2.98, 3.158, 18.606], [0.894, 6.792, 18.461], [-1.195, 10.408, 18.437], [0.774, 4.304, 18.538], [-1.325, 7.909, 18.412], [-3.42, 11.537, 18.539], [-1.6, 2.942, 18.549], [-3.702, 6.576, 18.4], [-5.811, 10.188, 18.525], [-4.582, 10.818, 20.521], [-0.408, 3.566, 20.548], [-2.488, 7.184, 20.444], [-0.518, 1.061, 20.611], [-2.634, 4.707, 20.502], [-4.702, 8.315, 20.474], [1.82, 2.441, 20.604], [-0.272, 6.063, 20.5], [-2.338, 9.655, 20.455]]}, "structure_relaxed_in_r2scan": {"lattice_angstrom": [[4.718, 2.724, 0.0], [-6.291, 10.896, 0.0], [2.225, -3.703, 37.587]], "species": ["Si", "Pt", "Pt", "Pt", "Pt", "Si", "Si", "Pt", "Pt", "Si", "Si", "Si", "Pt", "Pt", "Pt", "Pt", "Pt", "Pt", "Pt", "Al", "Al", "Al", "Al", "Al", "Al", "Al", "Al", "N", "N", "N", "N", "N", "N", "N", "N", "Ga", "Ga", "Ga", "Ga", "Ga", "Ga", "Ga", "Ga", "N", "N", "N", "N", "N", "N", "N", "N", "Al", "Al", "Al", "Al", "Al", "Al", "Al", "Al", "N", "N", "N", "N", "N", "N", "N", "N", "Ga", "Ga", "Ga", "Ga", "Ga", "Ga", "Ga", "Ga", "N", "N", "N", "N", "N", "N", "N", "N", "Al", "Al", "Al", "Al", "Al", "Al", "Al", "Al", "N", "N", "N", "N", "N", "N", "N", "N", "Ga", "Ga", "Ga", "Ga", "Ga", "Ga", "Ga", "Ga", "N", "N", "N", "N", "N", "N", "N", "N", "Al", "Al", "Al", "Al", "Al", "Al", "Al", "Al", "N", "N", "N", "N", "N", "N", "N", "N", "Ga", "Ga", "Ga", "Ga", "Ga", "Ga", "Ga", "Ga", "N", "N", "N", "N", "N", "N", "N", "N", "Al", "Al", "Al", "Al", "Al", "Al", "Al", "Al", "N", "N", "N", "N", "N", "N", "N", "N", "Si", "Si", "Pt", "Si", "Pt", "Pt", "Pt", "Ga", "Pt", "Pt", "Pt", "Pt", "Si", "Si", "Si", "Pt", "Pt", "Si", "Si", "Si", "Pt", "Pt", "Pt", "Pt", "Pt", "Pt", "Si", "Si", "Si", "Pt", "Pt", "Pt", "Pt", "Pt", "Pt", "Si", "Si", "Si", "Pt", "Pt", "Pt", "Pt", "Pt", "Pt"], "cartesian_positions_angstrom": [[2.948, 3.128, -15.102], [-1.632, 2.89, -15.088], [2.794, 0.622, -15.172], [0.75, 4.27, -15.191], [-1.433, 7.974, -15.061], [0.84, 6.755, -14.903], [-1.316, 10.398, -15.011], [-3.781, 6.512, -15.055], [0.407, -0.738, -15.163], [-2.66, 7.295, -13.095], [1.644, -0.115, -13.17], [-0.326, 3.501, -13.129], [1.881, 2.258, -13.073], [-2.447, 4.834, -12.885], [-2.437, 9.773, -12.869], [-0.528, 1.031, -12.958], [-0.38, 6.653, -12.79], [-4.776, 8.398, -13.039], [1.633, 4.879, -12.521], [-3.115, 5.386, -10.489], [-4.735, 8.172, -10.546], [-3.099, 10.849, -10.532], [1.584, 2.766, -10.542], [-6.33, 10.959, -10.524], [3.057, 5.41, -10.439], [-1.555, 8.162, -10.518], [0.044, 5.45, -10.488], [0.016, 9.07, -9.976], [1.597, 0.896, -9.982], [3.132, 3.615, -9.826], [-3.143, 9.045, -9.901], [1.557, 6.364, -9.772], [-1.571, 6.351, -9.896], [-1.579, 11.841, -9.972], [-0.047, 3.6, -9.932], [0.005, 9.075, -7.969], [-4.712, 11.797, -7.982], [-3.143, 9.068, -7.943], [3.139, 3.621, -7.892], [-1.572, 6.351, -7.931], [-1.575, 11.814, -7.974], [-0.016, 3.617, -7.946], [1.565, 6.355, -7.857], [-0.016, 5.426, -7.257], [-3.14, 10.896, -7.304], [-1.562, 8.174, -7.285], [-4.729, 8.167, -7.305], [1.565, 8.19, -7.258], [1.557, 2.704, -7.281], [0.016, -0.007, -7.284], [3.146, 5.438, -7.244], [-0.005, 10.894, -5.397], [-3.145, 10.895, -5.398], [1.568, 8.18, -5.37], [-1.57, 8.173, -5.386], [3.148, 5.443, -5.363], [-0.007, 5.439, -5.369], [0.007, -0.007, -5.386], [1.567, 2.713, -5.383], [-1.574, 11.799, -4.815], [-4.716, 11.797, -4.81], [-0.005, 9.084, -4.807], [-3.149, 9.078, -4.821], [1.569, 6.356, -4.807], [-1.574, 6.359, -4.804], [3.145, 3.621, -4.811], [0.002, 3.626, -4.798], [-1.573, 11.804, -2.846], [-4.718, 11.804, -2.846], [0.0, 9.08, -2.846], [-3.145, 9.08, -2.846], [1.573, 6.356, -2.846], [-1.573, 6.356, -2.846], [3.145, 3.632, -2.846], [0.0, 3.632, -2.846], [0.0, 10.896, -2.178], [-3.145, 10.896, -2.178], [1.573, 8.172, -2.178], [-1.573, 8.172, -2.178], [3.145, 5.448, -2.178], [0.0, 5.448, -2.178], [0.0, 0.0, -2.178], [1.573, 2.724, -2.178], [0.0, 10.896, -0.286], [-3.145, 10.896, -0.286], [1.573, 8.172, -0.286], [-1.573, 8.172, -0.286], [3.145, 5.448, -0.286], [0.0, 5.448, -0.286], [0.0, 0.0, -0.286], [1.573, 2.724, -0.286], [-1.573, 11.804, 0.286], [-4.718, 11.804, 0.286], [0.0, 9.08, 0.286], [-3.145, 9.08, 0.286], [1.573, 6.356, 0.286], [-1.573, 6.356, 0.286], [3.145, 3.632, 0.286], [0.0, 3.632, 0.286], [-1.573, 11.804, 2.252], [-4.718, 11.804, 2.252], [0.0, 9.08, 2.252], [-3.145, 9.08, 2.252], [1.573, 6.356, 2.252], [-1.573, 6.356, 2.252], [3.145, 3.632, 2.252], [0.0, 3.632, 2.252], [0.0, 10.896, 2.919], [-3.145, 10.896, 2.919], [1.573, 8.172, 2.919], [-1.573, 8.172, 2.919], [3.145, 5.448, 2.919], [0.0, 5.448, 2.919], [0.0, 0.0, 2.919], [1.573, 2.724, 2.919], [-0.001, 10.899, 4.808], [-3.144, 10.901, 4.81], [1.569, 8.167, 4.808], [-1.576, 8.168, 4.805], [3.14, 5.45, 4.82], [-0.002, 5.446, 4.814], [-0.003, 0.005, 4.815], [1.57, 2.729, 4.804], [-1.572, 11.809, 5.383], [-4.719, 11.818, 5.382], [-0.003, 9.075, 5.37], [-3.142, 9.082, 5.378], [1.564, 6.356, 5.409], [-1.576, 6.349, 5.393], [3.134, 3.635, 5.398], [0.001, 3.631, 5.404], [-0.009, 9.074, 7.315], [1.575, 0.934, 7.336], [0.004, 3.628, 7.364], [-1.584, 6.342, 7.351], [-3.141, 9.084, 7.335], [-1.571, 11.811, 7.347], [3.13, 3.638, 7.36], [1.551, 6.359, 7.379], [-4.707, 8.153, 7.965], [0.006, 0.027, 7.973], [-3.16, 10.907, 7.985], [-1.575, 2.736, 8.015], [-1.564, 8.158, 8.004], [1.547, 8.189, 8.03], [-0.023, 5.431, 8.06], [1.565, 2.731, 8.098], [-4.708, 8.216, 9.848], [-0.012, 0.007, 9.852], [3.109, 5.436, 9.894], [-1.628, 8.145, 9.887], [-3.113, 10.878, 9.886], [1.531, 8.168, 9.918], [-0.032, 5.453, 9.963], [1.605, 2.726, 10.018], [-1.557, 11.825, 10.251], [-3.144, 9.075, 10.37], [1.542, 6.367, 10.376], [3.186, 3.653, 10.449], [-1.622, 6.35, 10.519], [-4.7, 11.781, 10.567], [-0.073, 9.087, 10.549], [-0.021, 3.619, 10.633], [-0.515, 9.45, 12.218], [-4.859, 11.226, 12.28], [-1.156, 11.762, 12.346], [-0.436, 3.424, 12.384], [1.904, 6.471, 12.439], [-2.98, 9.653, 12.543], [3.82, 3.789, 12.524], [-1.879, 6.138, 12.462], [-3.739, 6.843, 14.047], [-1.223, 7.941, 14.063], [0.624, 4.477, 14.208], [-3.69, 11.748, 14.341], [2.717, 3.269, 14.588], [0.943, 7.059, 14.51], [-1.477, 10.604, 14.41], [-6.052, 10.415, 14.61], [-1.623, 2.931, 14.646], [-0.358, 3.718, 16.49], [-2.548, 7.284, 16.29], [-4.649, 10.908, 16.478], [-2.599, 4.82, 16.502], [-4.8, 8.414, 16.326], [-0.615, 1.188, 16.607], [-0.286, 6.199, 16.406], [-2.452, 9.746, 16.384], [1.752, 2.482, 16.591], [2.989, 3.15, 18.598], [0.904, 6.796, 18.475], [-1.199, 10.396, 18.382], [0.789, 4.304, 18.528], [-1.324, 7.911, 18.376], [-3.422, 11.532, 18.497], [-1.577, 2.93, 18.55], [-3.702, 6.572, 18.376], [-5.806, 10.168, 18.474], [-4.574, 10.794, 20.471], [-0.386, 3.552, 20.544], [-2.475, 7.164, 20.394], [-0.493, 1.038, 20.588], [-2.612, 4.678, 20.509], [-4.694, 8.306, 20.42], [1.834, 2.435, 20.585], [-0.258, 6.046, 20.484], [-2.327, 9.645, 20.412]]}}, {"contact_face": "(101)", "contact_strains_percent": [5.5, 0.9], "area_angstrom2": 60.0, "formula": "Al35Ga28N63Pt36Si20", "electron_barrier_eV": 1.73, "hole_barrier_eV": 2.45, "interface_energy_J_per_m2": 1.81, "rough_electron_barrier_at_the_opposite_face_eV": 1.81, "k_mesh": [4, 4, 1], "largest_force_eV_per_angstrom": 0.026, "relaxation_settled": true, "thickest_mixed_layer_angstrom": 0.0, "contact_atoms": 56, "contact_atoms_over_3.6_angstrom_from_the_semiconductors": 40, "structure_from_the_learned_potential": {"lattice_angstrom": [[6.291, 5.448, 0.0], [-7.864, 2.724, 0.0], [1.759, -1.041, 38.029]], "species": ["Pt", "Pt", "Pt", "Pt", "Pt", "Pt", "Pt", "Pt", "Si", "Si", "Si", "Si", "Pt", "Pt", "Pt", "Pt", "Al", "Al", "Al", "Al", "Al", "Al", "Al", "N", "N", "N", "N", "N", "N", "N", "Ga", "Ga", "Ga", "Ga", "Ga", "Ga", "Ga", "N", "N", "N", "N", "N", "N", "N", "Al", "Al", "Al", "Al", "Al", "Al", "Al", "N", "N", "N", "N", "N", "N", "N", "Ga", "Ga", "Ga", "Ga", "Ga", "Ga", "Ga", "N", "N", "N", "N", "N", "N", "N", "Al", "Al", "Al", "Al", "Al", "Al", "Al", "N", "N", "N", "N", "N", "N", "N", "Ga", "Ga", "Ga", "Ga", "Ga", "Ga", "Ga", "N", "N", "N", "N", "N", "N", "N", "Al", "Al", "Al", "Al", "Al", "Al", "Al", "N", "N", "N", "N", "N", "N", "N", "Ga", "Ga", "Ga", "Ga", "Ga", "Ga", "Ga", "N", "N", "N", "N", "N", "N", "N", "Al", "Al", "Al", "Al", "Al", "Al", "Al", "N", "N", "N", "N", "N", "N", "N", "Si", "Si", "Si", "Si", "Pt", "Pt", "Pt", "Pt", "Pt", "Pt", "Pt", "Pt", "Si", "Si", "Si", "Si", "Pt", "Pt", "Pt", "Pt", "Pt", "Pt", "Pt", "Pt", "Si", "Si", "Si", "Si", "Pt", "Pt", "Pt", "Pt", "Pt", "Pt", "Pt", "Pt", "Si", "Si", "Si", "Si"], "cartesian_positions_angstrom": [[4.717, 4.54, -15.736], [0.789, 5.899, -15.694], [1.574, 1.817, -15.695], [-2.362, 3.174, -15.695], [3.195, 6.322, -14.149], [-3.928, 5.055, -14.148], [-0.838, 7.694, -14.15], [-0.001, 3.633, -14.139], [4.719, 4.542, -13.233], [0.771, 5.898, -13.2], [1.576, 1.836, -13.201], [-2.341, 3.168, -13.202], [-4.716, 2.724, -12.96], [-1.61, 5.417, -12.695], [2.35, 4.136, -12.693], [-0.739, 1.344, -12.695], [-4.716, 2.723, -10.504], [1.609, 2.778, -10.516], [-0.062, 5.447, -10.515], [-1.54, 2.664, -10.514], [3.091, 5.36, -10.472], [-3.04, 5.44, -10.47], [-0.045, 0.089, -10.47], [-6.292, 3.665, -9.948], [-3.112, 3.614, -9.947], [1.544, 6.334, -9.947], [0.001, 3.629, -9.938], [3.218, 3.569, -9.866], [-1.659, 0.876, -9.865], [-1.552, 6.444, -9.865], [-6.289, 3.642, -7.944], [-3.136, 3.624, -7.944], [1.564, 6.349, -7.944], [0.001, 3.631, -7.94], [-1.596, 0.9, -7.892], [-1.565, 6.378, -7.891], [3.164, 3.613, -7.892], [-4.718, 2.722, -7.305], [1.571, 2.724, -7.286], [-3.126, 5.434, -7.274], [3.126, 5.437, -7.273], [-1.57, 2.724, -7.286], [0.0, 5.444, -7.286], [0.002, 0.021, -7.274], [-4.717, 2.723, -5.387], [-3.139, 5.442, -5.369], [-1.571, 2.726, -5.378], [0.003, 5.446, -5.377], [0.004, 0.006, -5.369], [1.572, 2.722, -5.378], [3.14, 5.446, -5.369], [-6.286, 3.632, -4.816], [3.147, 3.628, -4.817], [-3.146, 3.626, -4.816], [-1.57, 6.357, -4.817], [-1.576, 0.908, -4.817], [0.001, 3.631, -4.816], [1.57, 6.358, -4.816], [-6.291, 3.632, -2.846], [3.145, 3.632, -2.846], [-3.145, 3.632, -2.846], [-1.573, 6.356, -2.846], [-1.573, 0.908, -2.846], [0.0, 3.632, -2.846], [1.573, 6.356, -2.846], [-4.718, 2.724, -2.178], [-3.145, 5.448, -2.178], [-1.573, 2.724, -2.178], [0.0, 5.448, -2.178], [0.0, 0.0, -2.178], [1.573, 2.724, -2.178], [3.145, 5.448, -2.178], [-4.718, 2.724, -0.286], [-3.145, 5.448, -0.286], [-1.573, 2.724, -0.286], [0.0, 5.448, -0.286], [0.0, 0.0, -0.286], [1.573, 2.724, -0.286], [3.145, 5.448, -0.286], [-6.291, 3.632, 0.286], [3.145, 3.632, 0.286], [-3.145, 3.632, 0.286], [-1.573, 6.356, 0.286], [-1.573, 0.908, 0.286], [0.0, 3.632, 0.286], [1.573, 6.356, 0.286], [-6.291, 3.632, 2.252], [3.145, 3.632, 2.252], [-3.145, 3.632, 2.252], [-1.573, 6.356, 2.252], [-1.573, 0.908, 2.252], [0.0, 3.632, 2.252], [1.573, 6.356, 2.252], [-4.718, 2.724, 2.919], [-3.145, 5.448, 2.919], [-1.573, 2.724, 2.919], [0.0, 5.448, 2.919], [0.0, 0.0, 2.919], [1.573, 2.724, 2.919], [3.145, 5.448, 2.919], [-4.716, 2.729, 4.807], [-3.144, 5.45, 4.804], [-1.57, 2.724, 4.805], [-0.005, 5.451, 4.81], [0.001, 0.001, 4.805], [1.574, 2.721, 4.807], [3.149, 5.444, 4.812], [-6.294, 3.629, 5.396], [3.147, 3.622, 5.395], [-3.139, 3.637, 5.395], [-1.582, 6.361, 5.4], [-1.567, 0.91, 5.393], [0.001, 3.629, 5.386], [1.572, 6.36, 5.368], [1.573, 6.37, 7.308], [0.012, 3.625, 7.334], [-3.132, 3.654, 7.347], [-1.558, 0.906, 7.348], [-6.308, 3.631, 7.354], [-1.601, 6.368, 7.36], [3.148, 3.606, 7.355], [3.141, 5.447, 7.953], [-0.006, 5.454, 7.957], [-4.707, 2.741, 7.988], [1.566, 2.715, 8.038], [-1.567, 2.727, 8.036], [6.286, 5.45, 8.083], [-3.147, 5.442, 8.093], [3.108, 5.389, 9.804], [-0.046, 5.486, 9.809], [-4.744, 2.771, 9.85], [-1.544, 2.723, 9.901], [1.628, 2.701, 9.942], [-1.542, 8.145, 10.011], [-3.15, 5.491, 10.034], [1.554, 6.38, 10.34], [3.124, 3.663, 10.473], [0.031, 3.671, 10.456], [-1.637, 0.876, 10.479], [-6.268, 3.633, 10.517], [-1.548, 6.329, 10.524], [-3.115, 3.607, 10.573], [1.486, 6.468, 12.116], [-2.111, 0.875, 12.2], [0.271, 3.979, 12.192], [-3.293, 3.146, 12.286], [-5.637, 3.186, 12.677], [-0.882, 6.018, 12.655], [2.643, 4.472, 12.696], [-0.182, 1.9, 13.1], [-2.071, 3.843, 14.187], [4.973, 5.13, 14.288], [1.904, 2.536, 14.611], [1.019, 6.614, 14.606], [-4.418, 3.463, 14.948], [-1.358, 6.12, 15.05], [2.654, 4.8, 15.078], [-0.583, 2.102, 15.329], [-3.602, 5.678, 15.925], [0.189, 4.35, 15.996], [-6.952, 2.994, 15.968], [-2.905, 1.644, 15.924], [-4.531, 3.477, 17.49], [-0.612, 2.119, 17.677], [-1.361, 6.188, 17.564], [2.58, 4.834, 17.539], [-2.978, 1.665, 18.338], [-6.859, 3.012, 18.338], [0.211, 4.406, 18.37], [-3.735, 5.742, 18.315], [-2.195, 3.944, 19.12], [1.777, 2.58, 19.119], [0.987, 6.668, 19.108], [4.911, 5.283, 19.121], [-2.962, 1.676, 20.762], [-6.882, 3.047, 20.755], [0.188, 4.401, 20.77], [-3.749, 5.765, 20.746], [4.905, 5.313, 21.524], [0.975, 6.677, 21.524], [1.764, 2.589, 21.53], [-2.177, 3.951, 21.525]]}, "structure_relaxed_in_r2scan": {"lattice_angstrom": [[6.291, 5.448, 0.0], [-7.864, 2.724, 0.0], [1.768, -1.028, 37.985]], "species": ["Pt", "Pt", "Pt", "Pt", "Pt", "Pt", "Pt", "Pt", "Si", "Si", "Si", "Si", "Pt", "Pt", "Pt", "Pt", "Al", "Al", "Al", "Al", "Al", "Al", "Al", "N", "N", "N", "N", "N", "N", "N", "Ga", "Ga", "Ga", "Ga", "Ga", "Ga", "Ga", "N", "N", "N", "N", "N", "N", "N", "Al", "Al", "Al", "Al", "Al", "Al", "Al", "N", "N", "N", "N", "N", "N", "N", "Ga", "Ga", "Ga", "Ga", "Ga", "Ga", "Ga", "N", "N", "N", "N", "N", "N", "N", "Al", "Al", "Al", "Al", "Al", "Al", "Al", "N", "N", "N", "N", "N", "N", "N", "Ga", "Ga", "Ga", "Ga", "Ga", "Ga", "Ga", "N", "N", "N", "N", "N", "N", "N", "Al", "Al", "Al", "Al", "Al", "Al", "Al", "N", "N", "N", "N", "N", "N", "N", "Ga", "Ga", "Ga", "Ga", "Ga", "Ga", "Ga", "N", "N", "N", "N", "N", "N", "N", "Al", "Al", "Al", "Al", "Al", "Al", "Al", "N", "N", "N", "N", "N", "N", "N", "Si", "Si", "Si", "Si", "Pt", "Pt", "Pt", "Pt", "Pt", "Pt", "Pt", "Pt", "Si", "Si", "Si", "Si", "Pt", "Pt", "Pt", "Pt", "Pt", "Pt", "Pt", "Pt", "Si", "Si", "Si", "Si", "Pt", "Pt", "Pt", "Pt", "Pt", "Pt", "Pt", "Pt", "Si", "Si", "Si", "Si"], "cartesian_positions_angstrom": [[4.698, 4.535, -15.739], [0.786, 5.888, -15.718], [1.576, 1.8, -15.712], [-2.381, 3.159, -15.721], [3.171, 6.312, -14.16], [-3.926, 5.036, -14.162], [-0.85, 7.686, -14.175], [-0.015, 3.617, -14.175], [4.708, 4.536, -13.216], [0.745, 5.88, -13.243], [1.564, 1.841, -13.242], [-2.35, 3.137, -13.248], [-4.735, 2.72, -12.973], [-1.625, 5.392, -12.722], [2.335, 4.133, -12.717], [-0.732, 1.337, -12.716], [-4.717, 2.725, -10.523], [1.611, 2.792, -10.522], [-0.075, 5.45, -10.531], [-1.534, 2.657, -10.522], [3.085, 5.344, -10.485], [-3.025, 5.446, -10.482], [-0.057, 0.111, -10.49], [-6.289, 3.673, -9.948], [-3.11, 3.614, -9.948], [1.541, 6.336, -9.951], [-0.001, 3.634, -9.926], [3.226, 3.561, -9.848], [-1.676, 0.875, -9.849], [-1.55, 6.464, -9.856], [-6.291, 3.646, -7.964], [-3.133, 3.628, -7.964], [1.564, 6.35, -7.966], [0.0, 3.634, -7.951], [-1.603, 0.9, -7.907], [-1.564, 6.389, -7.911], [3.169, 3.611, -7.905], [-4.717, 2.724, -7.304], [1.572, 2.726, -7.278], [-3.12, 5.434, -7.263], [3.121, 5.436, -7.262], [-1.57, 2.726, -7.278], [0.001, 5.448, -7.28], [0.002, 0.029, -7.263], [-4.718, 2.724, -5.396], [-3.138, 5.442, -5.374], [-1.572, 2.727, -5.384], [0.002, 5.448, -5.385], [0.003, 0.009, -5.375], [1.572, 2.723, -5.384], [3.137, 5.446, -5.374], [-6.285, 3.634, -4.807], [3.148, 3.628, -4.806], [-3.146, 3.628, -4.807], [-1.569, 6.36, -4.806], [-1.576, 0.909, -4.806], [0.001, 3.633, -4.807], [1.57, 6.36, -4.807], [-6.291, 3.632, -2.846], [3.145, 3.632, -2.846], [-3.145, 3.632, -2.846], [-1.573, 6.356, -2.846], [-1.573, 0.908, -2.846], [0.0, 3.632, -2.846], [1.573, 6.356, -2.846], [-4.718, 2.724, -2.178], [-3.145, 5.448, -2.178], [-1.573, 2.724, -2.178], [0.0, 5.448, -2.178], [0.0, 0.0, -2.178], [1.573, 2.724, -2.178], [3.145, 5.448, -2.178], [-4.718, 2.724, -0.286], [-3.145, 5.448, -0.286], [-1.573, 2.724, -0.286], [0.0, 5.448, -0.286], [0.0, 0.0, -0.286], [1.573, 2.724, -0.286], [3.145, 5.448, -0.286], [-6.291, 3.632, 0.286], [3.145, 3.632, 0.286], [-3.145, 3.632, 0.286], [-1.573, 6.356, 0.286], [-1.573, 0.908, 0.286], [0.0, 3.632, 0.286], [1.573, 6.356, 0.286], [-6.291, 3.632, 2.252], [3.145, 3.632, 2.252], [-3.145, 3.632, 2.252], [-1.573, 6.356, 2.252], [-1.573, 0.908, 2.252], [0.0, 3.632, 2.252], [1.573, 6.356, 2.252], [-4.718, 2.724, 2.919], [-3.145, 5.448, 2.919], [-1.573, 2.724, 2.919], [0.0, 5.448, 2.919], [0.0, 0.0, 2.919], [1.573, 2.724, 2.919], [3.145, 5.448, 2.919], [-4.716, 2.728, 4.812], [-3.144, 5.449, 4.811], [-1.569, 2.722, 4.81], [-0.004, 5.45, 4.814], [0.001, -0.0, 4.811], [1.576, 2.72, 4.813], [3.15, 5.442, 4.817], [-6.293, 3.628, 5.392], [3.149, 3.622, 5.394], [-3.137, 3.634, 5.388], [-1.58, 6.36, 5.395], [-1.566, 0.91, 5.391], [0.002, 3.629, 5.381], [1.574, 6.359, 5.365], [1.577, 6.366, 7.312], [0.014, 3.625, 7.337], [-3.127, 3.647, 7.348], [-1.558, 0.903, 7.354], [-6.305, 3.628, 7.359], [-1.597, 6.364, 7.364], [3.154, 3.602, 7.366], [3.142, 5.446, 7.952], [0.001, 5.453, 7.952], [-4.702, 2.735, 7.98], [1.566, 2.713, 8.023], [-1.561, 2.724, 8.03], [6.288, 5.446, 8.07], [-3.138, 5.432, 8.076], [3.11, 5.378, 9.817], [-0.042, 5.489, 9.813], [-4.742, 2.762, 9.852], [-1.536, 2.72, 9.906], [1.63, 2.704, 9.941], [-1.549, 8.142, 10.01], [-3.146, 5.48, 10.032], [1.555, 6.38, 10.349], [3.139, 3.644, 10.44], [0.038, 3.681, 10.447], [-1.638, 0.876, 10.465], [-6.268, 3.63, 10.484], [-1.548, 6.33, 10.504], [-3.112, 3.594, 10.562], [1.464, 6.441, 12.134], [-2.099, 0.888, 12.198], [0.252, 4.0, 12.2], [-3.298, 3.116, 12.282], [-5.642, 3.208, 12.625], [-0.936, 6.01, 12.651], [2.665, 4.466, 12.689], [-0.169, 1.905, 13.079], [-2.109, 3.833, 14.191], [4.993, 5.119, 14.253], [1.903, 2.539, 14.638], [1.016, 6.65, 14.549], [-4.424, 3.475, 14.963], [-1.353, 6.118, 15.057], [2.628, 4.822, 15.045], [-0.604, 2.109, 15.307], [-3.608, 5.71, 15.918], [0.169, 4.373, 15.97], [-6.971, 3.0, 15.953], [-2.917, 1.645, 15.917], [-4.543, 3.484, 17.472], [-0.615, 2.128, 17.645], [-1.373, 6.198, 17.567], [2.576, 4.824, 17.504], [-2.989, 1.667, 18.309], [-6.872, 3.016, 18.305], [0.205, 4.418, 18.336], [-3.734, 5.743, 18.285], [-2.19, 3.941, 19.091], [1.769, 2.588, 19.078], [0.986, 6.668, 19.069], [4.902, 5.299, 19.094], [-2.962, 1.672, 20.707], [-6.877, 3.048, 20.705], [0.186, 4.398, 20.721], [-3.747, 5.764, 20.686], [4.902, 5.312, 21.482], [0.964, 6.67, 21.471], [1.759, 2.586, 21.473], [-2.185, 3.951, 21.48]]}}, {"contact_face": "(101)", "contact_strains_percent": [5.5, 0.9], "area_angstrom2": 60.0, "formula": "Al35Ga28N63Pt36Si20", "electron_barrier_eV": 1.96, "hole_barrier_eV": 2.22, "interface_energy_J_per_m2": 1.82, "rough_electron_barrier_at_the_opposite_face_eV": 1.96, "k_mesh": [4, 4, 1], "largest_force_eV_per_angstrom": 0.105, "relaxation_settled": true, "thickest_mixed_layer_angstrom": 0.0, "contact_atoms": 56, "contact_atoms_over_3.6_angstrom_from_the_semiconductors": 40, "structure_from_the_learned_potential": {"lattice_angstrom": [[6.291, 5.448, 0.0], [-7.864, 2.724, 0.0], [-3.187, -2.938, 38.028]], "species": ["Pt", "Pt", "Pt", "Pt", "Pt", "Pt", "Pt", "Pt", "Si", "Si", "Si", "Si", "Pt", "Pt", "Pt", "Pt", "Al", "Al", "Al", "Al", "Al", "Al", "Al", "N", "N", "N", "N", "N", "N", "N", "Ga", "Ga", "Ga", "Ga", "Ga", "Ga", "Ga", "N", "N", "N", "N", "N", "N", "N", "Al", "Al", "Al", "Al", "Al", "Al", "Al", "N", "N", "N", "N", "N", "N", "N", "Ga", "Ga", "Ga", "Ga", "Ga", "Ga", "Ga", "N", "N", "N", "N", "N", "N", "N", "Al", "Al", "Al", "Al", "Al", "Al", "Al", "N", "N", "N", "N", "N", "N", "N", "Ga", "Ga", "Ga", "Ga", "Ga", "Ga", "Ga", "N", "N", "N", "N", "N", "N", "N", "Al", "Al", "Al", "Al", "Al", "Al", "Al", "N", "N", "N", "N", "N", "N", "N", "Ga", "Ga", "Ga", "Ga", "Ga", "Ga", "Ga", "N", "N", "N", "N", "N", "N", "N", "Al", "Al", "Al", "Al", "Al", "Al", "Al", "N", "N", "N", "N", "N", "N", "N", "Si", "Si", "Si", "Si", "Pt", "Pt", "Pt", "Pt", "Pt", "Pt", "Pt", "Pt", "Si", "Si", "Si", "Si", "Pt", "Pt", "Pt", "Pt", "Pt", "Pt", "Pt", "Pt", "Si", "Si", "Si", "Si", "Pt", "Pt", "Pt", "Pt", "Pt", "Pt", "Pt", "Pt", "Si", "Si", "Si", "Si"], "cartesian_positions_angstrom": [[-6.288, 3.635, -15.74], [-3.147, 6.354, -15.692], [-2.346, 2.263, -15.693], [0.789, 5.005, -15.693], [2.342, 3.129, -14.152], [-0.73, 0.461, -14.15], [-4.747, 1.86, -14.151], [-1.569, 4.539, -14.131], [-6.288, 3.633, -13.235], [-3.144, 6.34, -13.204], [-2.34, 2.277, -13.203], [0.776, 5.003, -13.203], [3.148, 5.446, -12.966], [-0.803, 6.834, -12.698], [-3.942, 4.055, -12.699], [0.035, 2.728, -12.697], [3.147, 5.447, -10.516], [-4.678, 2.798, -10.506], [1.489, 2.719, -10.505], [-1.525, 8.097, -10.505], [-3.197, 5.37, -10.48], [-0.038, 5.529, -10.477], [-1.478, 2.714, -10.479], [1.577, 6.408, -9.973], [-1.526, 0.876, -9.972], [3.098, 3.605, -9.972], [-6.29, 3.63, -9.908], [-1.647, 6.314, -9.854], [-3.073, 3.584, -9.856], [0.005, 3.714, -9.851], [3.132, 3.624, -7.955], [-1.56, 0.898, -7.955], [1.575, 6.37, -7.955], [-6.29, 3.631, -7.921], [-3.127, 3.617, -7.888], [-1.593, 6.346, -7.887], [0.003, 3.653, -7.886], [3.146, 5.446, -7.317], [-0.0, -0.002, -7.282], [-4.717, 2.723, -7.283], [1.573, 2.723, -7.282], [-1.557, 2.705, -7.273], [-3.168, 5.441, -7.273], [0.007, 5.47, -7.273], [-4.718, 2.721, -5.375], [-3.153, 5.447, -5.369], [-1.568, 2.716, -5.369], [0.006, 5.455, -5.368], [-0.0, 0.001, -5.375], [1.576, 2.724, -5.375], [3.146, 5.447, -5.394], [-6.291, 3.631, -4.816], [3.143, 3.636, -4.816], [-3.144, 3.628, -4.817], [-1.575, 6.355, -4.817], [-1.575, 0.901, -4.816], [0.002, 3.633, -4.817], [1.579, 6.355, -4.816], [-6.291, 3.632, -2.846], [3.145, 3.632, -2.846], [-3.145, 3.632, -2.846], [-1.573, 6.356, -2.846], [-1.573, 0.908, -2.846], [0.0, 3.632, -2.846], [1.573, 6.356, -2.846], [-4.718, 2.724, -2.178], [-3.145, 5.448, -2.178], [-1.573, 2.724, -2.178], [0.0, 5.448, -2.178], [0.0, 0.0, -2.178], [1.573, 2.724, -2.178], [3.145, 5.448, -2.178], [-4.718, 2.724, -0.286], [-3.145, 5.448, -0.286], [-1.573, 2.724, -0.286], [0.0, 5.448, -0.286], [0.0, 0.0, -0.286], [1.573, 2.724, -0.286], [3.145, 5.448, -0.286], [-6.291, 3.632, 0.286], [3.145, 3.632, 0.286], [-3.145, 3.632, 0.286], [-1.573, 6.356, 0.286], [-1.573, 0.908, 0.286], [0.0, 3.632, 0.286], [1.573, 6.356, 0.286], [-6.291, 3.632, 2.252], [3.145, 3.632, 2.252], [-3.145, 3.632, 2.252], [-1.573, 6.356, 2.252], [-1.573, 0.908, 2.252], [0.0, 3.632, 2.252], [1.573, 6.356, 2.252], [-4.718, 2.724, 2.919], [-3.145, 5.448, 2.919], [-1.573, 2.724, 2.919], [0.0, 5.448, 2.919], [0.0, 0.0, 2.919], [1.573, 2.724, 2.919], [3.145, 5.448, 2.919], [-4.713, 2.73, 4.809], [-3.145, 5.446, 4.806], [-1.57, 2.729, 4.805], [-0.003, 5.448, 4.812], [0.001, 0.001, 4.805], [1.572, 2.721, 4.807], [3.149, 5.446, 4.809], [-6.293, 3.63, 5.39], [3.146, 3.624, 5.394], [-3.138, 3.636, 5.404], [-1.582, 6.358, 5.394], [-1.569, 0.914, 5.385], [0.001, 3.628, 5.393], [1.575, 6.359, 5.37], [1.571, 6.378, 7.312], [-1.558, 0.929, 7.331], [3.143, 3.606, 7.349], [-6.295, 3.633, 7.345], [-1.592, 6.362, 7.35], [0.0, 3.616, 7.352], [-3.128, 3.637, 7.369], [0.001, 5.454, 7.956], [3.154, 5.449, 7.952], [-4.716, 2.74, 8.0], [1.571, 2.712, 8.041], [6.278, 5.453, 8.038], [-1.568, 2.718, 8.073], [-3.149, 5.45, 8.084], [3.15, 5.468, 9.788], [0.03, 5.404, 9.811], [-4.718, 2.795, 9.886], [-7.832, 2.74, 9.924], [1.512, 2.692, 9.95], [-1.551, 2.774, 10.004], [-3.152, 5.418, 9.992], [1.588, 6.39, 10.345], [0.02, 3.674, 10.468], [3.084, 3.675, 10.474], [-1.521, 6.35, 10.464], [-6.299, 3.608, 10.502], [-3.145, 3.613, 10.532], [-1.578, 0.875, 10.55], [1.648, 6.479, 12.121], [2.846, 4.084, 12.196], [-1.14, 6.293, 12.199], [-2.059, 0.807, 12.268], [-3.204, 2.863, 12.676], [-6.241, 2.875, 12.638], [0.471, 4.493, 12.699], [-3.169, 5.661, 13.11], [5.438, 5.546, 14.17], [2.208, 2.824, 14.3], [-1.572, 4.18, 14.615], [1.514, 6.988, 14.601], [-2.355, 1.945, 14.942], [-6.395, 3.349, 15.034], [0.76, 4.667, 15.08], [-3.194, 6.126, 15.339], [3.115, 5.182, 15.924], [-0.859, 6.573, 15.994], [-0.034, 2.344, 15.926], [-4.031, 3.909, 15.966], [0.753, 4.746, 17.541], [-3.197, 6.153, 17.682], [-2.407, 2.052, 17.488], [-6.335, 3.383, 17.558], [-0.047, 2.494, 18.316], [-3.978, 3.836, 18.336], [3.089, 5.253, 18.335], [-0.804, 6.584, 18.368], [2.3, 2.947, 19.12], [-1.603, 4.307, 19.113], [-0.83, 0.262, 19.12], [-4.747, 1.595, 19.112], [-0.041, 2.51, 20.753], [-3.974, 3.869, 20.754], [3.103, 5.244, 20.753], [-0.812, 6.595, 20.769], [-0.826, 0.246, 21.522], [-4.752, 1.606, 21.534], [2.318, 2.967, 21.522], [-1.61, 4.326, 21.52]]}, "structure_relaxed_in_r2scan": {"lattice_angstrom": [[6.291, 5.448, 0.0], [-7.864, 2.724, 0.0], [-3.182, -2.918, 37.987]], "species": ["Pt", "Pt", "Pt", "Pt", "Pt", "Pt", "Pt", "Pt", "Si", "Si", "Si", "Si", "Pt", "Pt", "Pt", "Pt", "Al", "Al", "Al", "Al", "Al", "Al", "Al", "N", "N", "N", "N", "N", "N", "N", "Ga", "Ga", "Ga", "Ga", "Ga", "Ga", "Ga", "N", "N", "N", "N", "N", "N", "N", "Al", "Al", "Al", "Al", "Al", "Al", "Al", "N", "N", "N", "N", "N", "N", "N", "Ga", "Ga", "Ga", "Ga", "Ga", "Ga", "Ga", "N", "N", "N", "N", "N", "N", "N", "Al", "Al", "Al", "Al", "Al", "Al", "Al", "N", "N", "N", "N", "N", "N", "N", "Ga", "Ga", "Ga", "Ga", "Ga", "Ga", "Ga", "N", "N", "N", "N", "N", "N", "N", "Al", "Al", "Al", "Al", "Al", "Al", "Al", "N", "N", "N", "N", "N", "N", "N", "Ga", "Ga", "Ga", "Ga", "Ga", "Ga", "Ga", "N", "N", "N", "N", "N", "N", "N", "Al", "Al", "Al", "Al", "Al", "Al", "Al", "N", "N", "N", "N", "N", "N", "N", "Si", "Si", "Si", "Si", "Pt", "Pt", "Pt", "Pt", "Pt", "Pt", "Pt", "Pt", "Si", "Si", "Si", "Si", "Pt", "Pt", "Pt", "Pt", "Pt", "Pt", "Pt", "Pt", "Si", "Si", "Si", "Si", "Pt", "Pt", "Pt", "Pt", "Pt", "Pt", "Pt", "Pt", "Si", "Si", "Si", "Si"], "cartesian_positions_angstrom": [[-6.283, 3.624, -15.756], [-3.141, 6.351, -15.717], [-2.345, 2.256, -15.723], [0.787, 4.993, -15.711], [2.347, 3.137, -14.184], [-0.728, 0.448, -14.186], [-4.725, 1.849, -14.188], [-1.562, 4.531, -14.153], [-6.28, 3.622, -13.246], [-3.137, 6.342, -13.238], [-2.335, 2.264, -13.248], [0.795, 5.008, -13.224], [3.159, 5.444, -12.965], [-0.797, 6.831, -12.723], [-3.939, 4.053, -12.728], [0.044, 2.72, -12.732], [3.142, 5.448, -10.536], [-4.672, 2.811, -10.528], [1.474, 2.726, -10.532], [-1.526, 8.082, -10.527], [-3.205, 5.365, -10.482], [-0.043, 5.55, -10.486], [-1.469, 2.711, -10.489], [1.578, 6.416, -9.955], [-1.527, 0.875, -9.96], [3.094, 3.608, -9.96], [-6.294, 3.633, -9.914], [-1.659, 6.312, -9.833], [-3.065, 3.579, -9.844], [0.004, 3.73, -9.846], [3.129, 3.624, -7.973], [-1.557, 0.898, -7.974], [1.573, 6.376, -7.972], [-6.292, 3.633, -7.947], [-3.123, 3.617, -7.905], [-1.598, 6.344, -7.9], [0.001, 3.661, -7.907], [3.145, 5.448, -7.31], [0.001, 0.0, -7.272], [-4.719, 2.728, -7.274], [1.57, 2.724, -7.275], [-1.554, 2.705, -7.261], [-3.174, 5.44, -7.259], [0.008, 5.474, -7.259], [-4.719, 2.723, -5.383], [-3.155, 5.448, -5.373], [-1.568, 2.716, -5.374], [0.004, 5.456, -5.373], [-0.001, 0.002, -5.382], [1.574, 2.724, -5.384], [3.145, 5.448, -5.401], [-6.291, 3.633, -4.804], [3.141, 3.637, -4.805], [-3.144, 3.629, -4.804], [-1.576, 6.356, -4.804], [-1.575, 0.903, -4.804], [0.002, 3.635, -4.804], [1.579, 6.358, -4.805], [-6.291, 3.632, -2.846], [3.145, 3.632, -2.846], [-3.145, 3.632, -2.846], [-1.573, 6.356, -2.846], [-1.573, 0.908, -2.846], [0.0, 3.632, -2.846], [1.573, 6.356, -2.846], [-4.718, 2.724, -2.178], [-3.145, 5.448, -2.178], [-1.573, 2.724, -2.178], [0.0, 5.448, -2.178], [0.0, 0.0, -2.178], [1.573, 2.724, -2.178], [3.145, 5.448, -2.178], [-4.718, 2.724, -0.286], [-3.145, 5.448, -0.286], [-1.573, 2.724, -0.286], [0.0, 5.448, -0.286], [0.0, 0.0, -0.286], [1.573, 2.724, -0.286], [3.145, 5.448, -0.286], [-6.291, 3.632, 0.286], [3.145, 3.632, 0.286], [-3.145, 3.632, 0.286], [-1.573, 6.356, 0.286], [-1.573, 0.908, 0.286], [0.0, 3.632, 0.286], [1.573, 6.356, 0.286], [-6.291, 3.632, 2.252], [3.145, 3.632, 2.252], [-3.145, 3.632, 2.252], [-1.573, 6.356, 2.252], [-1.573, 0.908, 2.252], [0.0, 3.632, 2.252], [1.573, 6.356, 2.252], [-4.718, 2.724, 2.919], [-3.145, 5.448, 2.919], [-1.573, 2.724, 2.919], [0.0, 5.448, 2.919], [0.0, 0.0, 2.919], [1.573, 2.724, 2.919], [3.145, 5.448, 2.919], [-4.716, 2.73, 4.816], [-3.147, 5.446, 4.814], [-1.572, 2.728, 4.813], [-0.005, 5.446, 4.819], [-0.001, -0.001, 4.812], [1.569, 2.722, 4.816], [3.146, 5.445, 4.816], [-6.295, 3.63, 5.385], [3.145, 3.625, 5.39], [-3.14, 3.637, 5.4], [-1.582, 6.358, 5.393], [-1.571, 0.913, 5.378], [-0.001, 3.628, 5.391], [1.572, 6.36, 5.367], [1.565, 6.376, 7.318], [-1.563, 0.925, 7.334], [3.143, 3.606, 7.357], [-6.3, 3.631, 7.352], [-1.595, 6.359, 7.361], [-0.002, 3.616, 7.365], [-3.132, 3.639, 7.378], [-0.001, 5.455, 7.958], [3.146, 5.451, 7.946], [-4.719, 2.735, 7.989], [1.573, 2.71, 8.025], [6.274, 5.451, 8.026], [-1.572, 2.713, 8.053], [-3.15, 5.451, 8.081], [3.135, 5.467, 9.789], [0.021, 5.397, 9.83], [-4.723, 2.791, 9.89], [-7.836, 2.742, 9.926], [1.508, 2.691, 9.95], [-1.557, 2.764, 9.994], [-3.155, 5.423, 10.012], [1.58, 6.39, 10.354], [0.009, 3.656, 10.434], [3.078, 3.679, 10.445], [-1.52, 6.358, 10.46], [-6.299, 3.611, 10.477], [-3.147, 3.608, 10.5], [-1.591, 0.87, 10.529], [1.572, 6.498, 12.134], [2.901, 4.068, 12.186], [-1.178, 6.319, 12.216], [-2.084, 0.775, 12.254], [-3.194, 2.816, 12.648], [-6.294, 2.909, 12.64], [0.486, 4.473, 12.678], [-3.186, 5.534, 13.081], [5.419, 5.537, 14.163], [2.184, 2.787, 14.247], [-1.549, 4.162, 14.67], [1.553, 7.003, 14.557], [-2.321, 1.928, 14.949], [-6.39, 3.331, 15.045], [0.789, 4.69, 15.037], [-3.15, 6.131, 15.292], [3.124, 5.169, 15.897], [-0.818, 6.589, 15.97], [0.006, 2.352, 15.937], [-4.034, 3.93, 15.938], [0.768, 4.752, 17.504], [-3.178, 6.16, 17.637], [-2.382, 2.06, 17.47], [-6.315, 3.393, 17.563], [-0.029, 2.499, 18.296], [-3.959, 3.843, 18.29], [3.103, 5.262, 18.298], [-0.788, 6.595, 18.333], [2.318, 2.964, 19.084], [-1.589, 4.33, 19.071], [-0.82, 0.26, 19.086], [-4.731, 1.597, 19.074], [-0.04, 2.522, 20.704], [-3.966, 3.873, 20.689], [3.114, 5.25, 20.701], [-0.807, 6.604, 20.71], [-0.808, 0.254, 21.472], [-4.74, 1.615, 21.483], [2.333, 2.974, 21.468], [-1.601, 4.336, 21.466]]}}, {"contact_face": "(110)", "contact_strains_percent": [5.5, -2.3], "area_angstrom2": 34.3, "formula": "Al19Ga16N36Pt16Si10", "electron_barrier_eV": 1.99, "hole_barrier_eV": 2.19, "interface_energy_J_per_m2": 1.93, "rough_electron_barrier_at_the_opposite_face_eV": 1.03, "k_mesh": [6, 4, 1], "largest_force_eV_per_angstrom": 0.075, "relaxation_settled": true, "thickest_mixed_layer_angstrom": 0.1, "contact_atoms": 26, "contact_atoms_over_3.6_angstrom_from_the_semiconductors": 14, "structure_from_the_learned_potential": {"lattice_angstrom": [[4.718, 2.724, 0.0], [-3.145, 5.448, 0.0], [-0.244, -1.705, 34.674]], "species": ["Si", "Si", "Pt", "Pt", "Pt", "Pt", "Si", "Al", "Al", "Si", "N", "N", "N", "N", "Al", "Ga", "Ga", "Ga", "N", "N", "N", "N", "Ga", "Al", "Al", "Al", "Al", "N", "N", "N", "N", "Ga", "Ga", "Ga", "Ga", "N", "N", "N", "N", "Al", "Al", "Al", "Al", "N", "N", "N", "N", "Ga", "Ga", "Ga", "Ga", "N", "N", "N", "N", "Al", "Al", "Al", "Al", "N", "N", "N", "N", "Ga", "Ga", "Ga", "Ga", "N", "N", "N", "N", "Al", "Al", "Al", "Al", "N", "N", "N", "N", "Si", "Si", "Pt", "Pt", "Pt", "Pt", "Si", "Si", "Pt", "Pt", "Pt", "Pt", "Si", "Si", "Pt", "Pt", "Pt", "Pt"], "cartesian_positions_angstrom": [[-0.502, 3.983, -14.566], [0.291, 8.079, -14.358], [1.482, 3.437, -12.979], [-1.07, 2.186, -13.024], [-2.562, 4.505, -12.888], [-0.034, 5.771, -12.882], [-2.137, 6.707, -12.742], [-1.574, 2.718, -10.617], [1.595, 2.825, -10.507], [0.006, 5.472, -10.519], [-1.501, 6.338, -9.914], [-0.03, 3.755, -9.921], [3.21, 3.626, -9.913], [1.5, 6.265, -9.877], [-3.124, 5.369, -10.508], [-0.015, 3.653, -7.918], [3.162, 3.629, -7.937], [1.566, 6.33, -7.894], [-3.137, 5.436, -7.294], [1.567, 2.735, -7.309], [-1.566, 2.716, -7.287], [-0.009, 5.45, -7.256], [1.58, 0.91, -7.904], [-1.568, 2.72, -5.373], [-0.002, 5.448, -5.356], [0.003, -0.002, -5.375], [1.573, 2.728, -5.383], [1.576, 6.354, -4.82], [-1.576, 6.36, -4.821], [3.147, 3.628, -4.825], [0.001, 3.63, -4.819], [1.573, 6.356, -2.846], [-1.573, 6.356, -2.846], [3.145, 3.632, -2.846], [0.0, 3.632, -2.846], [-1.573, 2.724, -2.178], [0.0, 5.448, -2.178], [0.0, 0.0, -2.178], [1.573, 2.724, -2.178], [-1.573, 2.724, -0.286], [0.0, 5.448, -0.286], [0.0, 0.0, -0.286], [1.573, 2.724, -0.286], [1.573, 6.356, 0.286], [-1.573, 6.356, 0.286], [3.145, 3.632, 0.286], [0.0, 3.632, 0.286], [1.573, 6.356, 2.252], [-1.573, 6.356, 2.252], [3.145, 3.632, 2.252], [0.0, 3.632, 2.252], [-1.573, 2.724, 2.919], [0.0, 5.448, 2.919], [0.0, 0.0, 2.919], [1.573, 2.724, 2.919], [-1.57, 2.727, 4.811], [0.004, 5.448, 4.811], [0.0, -0.0, 4.807], [1.573, 2.724, 4.807], [1.574, 6.359, 5.393], [-1.574, 6.354, 5.387], [3.144, 3.631, 5.387], [0.004, 3.631, 5.394], [3.141, 3.637, 7.338], [-1.571, 6.35, 7.339], [0.005, 3.63, 7.357], [1.573, 6.361, 7.356], [3.148, 5.444, 8.013], [-0.003, 5.453, 8.013], [-0.01, 0.018, 8.026], [1.584, 2.708, 8.025], [-1.569, 2.787, 9.908], [0.057, 5.418, 9.909], [4.679, 2.696, 9.907], [1.529, 2.704, 9.905], [1.58, 6.377, 10.429], [0.022, 3.625, 10.427], [3.099, 3.64, 10.52], [-1.588, 6.312, 10.518], [2.793, 3.879, 12.235], [-1.538, 5.934, 12.234], [0.285, 4.452, 12.688], [-2.304, 3.48, 12.685], [-0.22, 0.566, 13.719], [1.954, 2.253, 13.719], [0.62, 6.194, 14.373], [-0.602, 2.885, 14.356], [-0.148, 4.564, 16.068], [-1.261, -0.12, 16.184], [-2.386, 2.986, 16.037], [0.859, 1.66, 16.187], [-2.256, 5.024, 17.418], [1.671, 3.653, 17.446], [-2.716, 2.972, 18.847], [1.256, 1.614, 18.874], [-0.353, 4.368, 18.918], [-1.072, 0.17, 18.875]]}, "structure_relaxed_in_r2scan": {"lattice_angstrom": [[4.718, 2.724, 0.0], [-3.145, 5.448, 0.0], [-0.359, -1.767, 34.828]], "species": ["Si", "Si", "Pt", "Pt", "Pt", "Pt", "Si", "Al", "Al", "Si", "N", "N", "N", "N", "Al", "Ga", "Ga", "Ga", "N", "N", "N", "N", "Ga", "Al", "Al", "Al", "Al", "N", "N", "N", "N", "Ga", "Ga", "Ga", "Ga", "N", "N", "N", "N", "Al", "Al", "Al", "Al", "N", "N", "N", "N", "Ga", "Ga", "Ga", "Ga", "N", "N", "N", "N", "Al", "Al", "Al", "Al", "N", "N", "N", "N", "Ga", "Ga", "Ga", "Ga", "N", "N", "N", "N", "Al", "Al", "Al", "Al", "N", "N", "N", "N", "Si", "Si", "Pt", "Pt", "Pt", "Pt", "Si", "Si", "Pt", "Pt", "Pt", "Pt", "Si", "Si", "Pt", "Pt", "Pt", "Pt"], "cartesian_positions_angstrom": [[-0.498, 4.028, -14.562], [0.303, 8.124, -14.366], [1.475, 3.446, -13.017], [-1.073, 2.202, -13.064], [-2.526, 4.54, -12.916], [-0.01, 5.821, -12.886], [-2.144, 6.734, -12.713], [-1.577, 2.709, -10.649], [1.59, 2.83, -10.53], [-0.001, 5.476, -10.538], [-1.504, 6.332, -9.91], [-0.04, 3.759, -9.922], [3.208, 3.623, -9.913], [1.498, 6.254, -9.871], [-3.128, 5.355, -10.531], [-0.018, 3.657, -7.937], [3.162, 3.627, -7.956], [1.567, 6.326, -7.91], [-3.137, 5.434, -7.287], [1.564, 2.736, -7.304], [-1.564, 2.714, -7.281], [-0.01, 5.451, -7.248], [1.579, 0.91, -7.924], [-1.57, 2.719, -5.38], [-0.004, 5.448, -5.362], [0.001, -0.004, -5.383], [1.57, 2.727, -5.391], [1.575, 6.353, -4.812], [-1.578, 6.36, -4.814], [3.144, 3.627, -4.818], [-0.001, 3.629, -4.811], [1.573, 6.356, -2.846], [-1.573, 6.356, -2.846], [3.145, 3.632, -2.846], [0.0, 3.632, -2.846], [-1.573, 2.724, -2.178], [0.0, 5.448, -2.178], [0.0, 0.0, -2.178], [1.573, 2.724, -2.178], [-1.573, 2.724, -0.286], [0.0, 5.448, -0.286], [0.0, 0.0, -0.286], [1.573, 2.724, -0.286], [1.573, 6.356, 0.286], [-1.573, 6.356, 0.286], [3.145, 3.632, 0.286], [0.0, 3.632, 0.286], [1.573, 6.356, 2.252], [-1.573, 6.356, 2.252], [3.145, 3.632, 2.252], [0.0, 3.632, 2.252], [-1.573, 2.724, 2.919], [0.0, 5.448, 2.919], [0.0, 0.0, 2.919], [1.573, 2.724, 2.919], [-1.566, 2.728, 4.82], [0.009, 5.448, 4.82], [0.004, 0.0, 4.811], [1.578, 2.724, 4.811], [1.58, 6.363, 5.39], [-1.569, 6.355, 5.378], [3.149, 3.631, 5.378], [0.012, 3.63, 5.39], [3.154, 3.636, 7.336], [-1.56, 6.353, 7.336], [0.026, 3.625, 7.362], [1.585, 6.373, 7.362], [3.16, 5.444, 7.987], [0.008, 5.454, 7.987], [0.005, 0.032, 8.025], [1.609, 2.703, 8.025], [-1.558, 2.787, 9.883], [0.069, 5.417, 9.884], [4.697, 2.716, 9.921], [1.562, 2.697, 9.922], [1.587, 6.384, 10.364], [0.039, 3.618, 10.366], [3.115, 3.666, 10.545], [-1.551, 6.299, 10.545], [2.768, 3.923, 12.272], [-1.508, 5.867, 12.271], [0.222, 4.15, 12.585], [-2.573, 3.551, 12.584], [-0.136, 1.034, 13.774], [2.396, 2.085, 13.77], [0.594, 5.695, 14.395], [-1.048, 3.119, 14.414], [-0.349, 4.477, 16.265], [-1.181, 0.345, 16.232], [-2.612, 2.943, 16.24], [1.273, 1.544, 16.236], [-2.425, 5.013, 17.558], [1.538, 3.588, 17.533], [-2.814, 2.938, 19.022], [1.124, 1.61, 18.997], [-0.454, 4.347, 19.078], [-1.215, 0.175, 18.984]]}}], "notes_on_the_results": {"notes": ["the search could add or remove atoms at the chemical potentials given, as if from a reservoir, and the interface energy includes what that gained; had the two crystals been their only source, with pure elements left over or the alloy's proportions shifted, the same cells would give 2.22 J/m², or less if those elements reacted in turn", "the learned potential has this contact's own cell up to 4% from r²SCAN's, so its choice of cells, and the strain energy that the interface energy rests on, are less sure"]}, "run_times": ["structure search with the learned potential PET-MAD, 5 runs (97 to 207 atoms): 582 to 1,259 s each on 16 vCPUs (AMD EPYC).", "r²SCAN relaxation in our DFT code, 4 runs (97 to 207 atoms): 182 to 592 s each on 16 vCPUs (AMD EPYC, Intel Xeon).", "r²SCAN single point in our DFT code (207 atoms): 708 s on 16 vCPUs (AMD EPYC).", "r²SCAN single point in our DFT code, 3 runs (97 to 182 atoms): 88 to 304 s each on 16 vCPUs (AMD EPYC, Intel Xeon)."]}